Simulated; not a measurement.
{"formula": "La3Ag4Sn4", "space_group": "Immm", "property": "optical response and colour of a metal", "method": {"name": "r²SCAN", "program": "dft", "known_error": "In our tests on 21 metals, its reflectance near 633 nm missed the measured one by 4 percentage points in the median, but by 19 to 28 in copper, TiN and AuAl₂, and in an earlier test by 38 in VN."}, "notes": ["The spectrum is that of independent particles, without local fields or spin–orbit coupling. The free electrons' damping isn't calculated, but taken as 0.1 eV. The transitions between bands are smeared by 0.1 eV, and their lifetimes, which would smooth peaks and dips, are left out.", "A reflectance is a flat surface's at normal incidence, and the colour is that of its mirror reflection in daylight. They and ε are means over polarisations. The film is free-standing and has that mean ε, and the sunlight is AM1.5G. The sphere is far smaller than the wavelength, and a value for a range is a mean over photon energy.", "r²SCAN puts the filled d bands of Ag too high, so any transitions from them begin too low, in a true metal by some tenths of an eV. r²SCAN misplaces the f levels of La, so the transitions from or to them are unreliable.", "The lowest plasmon is taken as the first energy at which ε₁ rises through zero with an ε₂ under 2, or under 5 if that zero is sharp. The strongest peak of energy loss can lie far higher. Over 8 eV ε₁ often grazes zero, so the plasmon can be many eV wide, and another zero could have counted. Its energy hasn't been tested against measurement."], "values": {"unscreened_plasma_energy_of_free_electrons_eV": 2.73, "least_unscreened_plasma_energy_over_polarisations_eV": 2.14, "polarisation_of_plasmon_and_onset": "along a", "lowest_plasmon_eV": 12.22, "interband_onset_eV": null, "reflectance_percent": {"450 nm": 52, "550 nm": 49, "633 nm": 49, "650 nm": 49}, "permittivity_at_633_nm": {"ε1": 6.7, "ε2": 20}, "interband_ε2": {"0.5 eV": 29, "0.75 eV": 16, "1 eV": 14, "1.25 eV": 19, "1.5 eV": 23, "2 eV": 19, "3 eV": 15, "5 eV": 7.4}, "colour_CIELAB": {"L*": 76, "a*": 1, "b*": -3, "C*": 3}, "sunlight_absorbed_by_an_opaque_piece_percent": 50, "daylight_through_a_10_nm_film_percent": 23, "width_of_hyperbolic_range_eV": 0.0, "absorption_of_a_small_sphere_in_water_um2_per_um3": {"400 to 700 nm": 13, "700 to 1350 nm": 4.6}, "mean_interband_ε2_from_800_to_2500_nm": 19}, "structure": {"cell": {"a": 4.753, "b": 7.442, "c": 15.787}, "sites": [["La", "2a", 0, 0, 0], ["La", "4j", 0.5, 0, 0.3683], ["Ag", "8l", 0, 0.3088, 0.3317], ["Sn", "4h", 0, 0.1919, 0.5], ["Sn", "4i", 0, 0, 0.2164]], "relaxed_in": "r²SCAN", "starting_structure": "a calculated one from the Materials Project"}, "ground_state": {"method": "r²SCAN", "program": "dft", "energy_above_hull_meV_per_atom": 0, "magnetic_order": "none"}, "notes_on_the_results": {"notes": ["The free electrons' plasma energy is 2.73 eV (3.4 along a, 2.5 along b and 2.1 along c). The plasmon is given for light polarised along a, where the crystal conducts best. That polarisation's ε₁ first rises through zero at 0.85 eV, but with an ε₂ of 14 that is too damped to count as a plasmon. The lowest zero that is sharp, or has little loss, is the plasmon at 12.22 eV.", "Up to 8 eV, the mean ε₂ of the transitions between bands has a local peak of 24 at 1.4 eV. For light polarised along a, the ε₂ of the transitions between bands is already over 1 at 0.3 eV, the lowest energy that is looked at, so no onset is given. A clear window, in which it stays under 1 just above the plasmon, is looked for only where the plasmon lies under 5 eV.", "At 633 nm, depending on the polarisation, it reflects 47% along a, 48% along b and 51% along c, a contrast of 4 points.", "The absorption of a small sphere of it in water has no strong, clear peak between 0.5 and 5 eV, but rises to 74 μm² per μm³ by 5 eV. The sphere's plasmon needs ε₁ near −3.5 and a small ε₂.", "From 3.34 eV to 4.11 eV, ε₁ is negative for one polarisation and positive for another, and that is the widest of several such stretches. But to count as hyperbolic it has to be larger in size than ε₂ in both, and no such range is 0.05 eV wide. Within that stretch it comes nearest at 4.00 eV, where ε is 0.86 + 11i along a, −0.84 + 8.5i along b and −1.9 + 13i along c."]}, "run_times": {"this_property": ["r²SCAN single point with independent-particle optics (11 atoms, 240 k-points, 120-point k-mesh for the optics, 197 bands, k·p interpolation between the k-points): 2.2 min on 4 vCPUs (AMD EPYC)."]}}